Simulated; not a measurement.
{"formula": "NbMnCoRu", "space_group": "F-43m", "property": "orbital make-up of the electronic states", "method": {"name": "r²SCAN, with Löwdin's projections of the states", "program": "our DFT code", "known_error": "In our tests on 61 crystals, our DFT code and VASP agreed within 0.05 eV on a centre and 1 point on a share nine times in ten, but another choice of orbitals often changes a share by 10 to 60% of itself, and typically moves a centre by 0.1 eV, or by 0.3 for an early metal's d and 0.7 for a metal's p."}, "notes": ["Our DFT code projects the states on free atoms' orbitals, made orthogonal by Löwdin's method, and our own script averages over energy, so counts and shares are approximate.", "A shell's centre is the mean energy of the middle 80% of its filled states, over all its element's atoms, and its marks are the means around their 10% and 90% points. Its count includes its share of the bonds, so a formally empty shell has one too.", "Energies are from the Fermi level, and states are counted down to −12 eV, or −17 for Nb 4d. A shell may have gaps between its marks, so its centre is a mean and needn't be a level. Weight in a distant band can pull a mark far out, and the centre too.", "Densities of states are of both spins, and are converged to about 5%, except beside narrow peaks and in dips. Those at the Fermi level are averaged over about 0.1 eV, so beside a steep edge they take in its tail.", "The rest of the states lies in shells that aren't named, such as most elements' outer s, or in no orbital, as between the atoms. Most metals' empty p shells aren't projected on, so their neighbours' counts and shares take in part of that weight.", "The remaining notes are on the crystal's structure and ground state.", "r²SCAN puts the magnetic metals Cr, Fe and Co too low in energy beside many of their compounds, so one that has been made can seem unstable, most of all where that element is among its competing phases.", "r²SCAN can give a metal moments that are too large, or that the real one lacks, and can choose the wrong order."], "structure": {"cell": {"a": 6.093}, "sites": [["Nb", "4a", 0, 0, 0], ["Mn", "4b", 0.5, 0.5, 0.5], ["Co", "4c", 0.25, 0.25, 0.25], ["Ru", "4d", 0.75, 0.75, 0.75]], "relaxed_in": "r²SCAN", "starting_structure": "a calculated one from the Alexandria database"}, "values": {"filled_shells": {"Nb 4d": {"electrons_per_atom": 4.2, "centre_eV": -3.08, "lower_mark_eV": -5.0, "upper_mark_eV": -1.0}, "Mn 3d": {"electrons_per_atom": 5.5, "centre_eV": -2.82, "lower_mark_eV": -4.5, "upper_mark_eV": -1.0}, "Co 3d": {"electrons_per_atom": 7.8, "centre_eV": -2.35, "lower_mark_eV": -4.1, "upper_mark_eV": -1.1}, "Ru 4d": {"electrons_per_atom": 7.4, "centre_eV": -2.86, "lower_mark_eV": -4.7, "upper_mark_eV": -1.0}}, "states_at_the_fermi_level_per_eV_per_atom": 0.26, "mean_states_per_eV_per_atom_in_ranges_from_the_fermi_level": {"−1.5 to 0 eV": 1.01, "−0.3 to 0 eV": 0.16, "0 to 0.3 eV": 0.51, "0 to 1.5 eV": 0.8}, "shares_at_the_fermi_level_percent": {"Nb 4d": 34, "Ru 4d": 17, "Co 3d": 14, "Mn 3d": 11, "the rest": 24}, "states_at_the_fermi_level_per_eV_per_atom_of_its_element": {"Nb 4d": 0.36, "Mn 3d": 0.11, "Co 3d": 0.15, "Ru 4d": 0.18}}, "ground_state": {"method": "r²SCAN", "program": "our DFT code", "energy_above_hull_meV_per_atom": 28, "magnetic_order": "ferromagnetic"}, "notes_on_the_results": {"notes": ["Within 1.5 eV of the Fermi level the density of states, per eV and atom and averaged over about 0.1 eV, is highest (1.75) at −1.05 eV. Within 1.5 eV of the Fermi level it is lowest (0.14) at −0.15 eV."]}, "run_times": {"this_property": ["Our DFT code, r²SCAN single point with density of states (4 atoms, 10×10×10 k-mesh, 19×19×19 k-mesh for the density of states, spin-polarised): 46 s on 4 vCPUs (AMD EPYC)."]}}